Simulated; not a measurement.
{"formula": "BiInSe3", "space_group": "R3m", "property": "point defect", "of": {"defect": "Sn on In's site"}, "method": {"name": "r²SCAN+rVV10 supercell at one k-point, searched from several starting structures in PBEsol, corrected for its size, and set against HSE06's band edges", "program": "VASP 6.6.1, with our DFT code for the band edges and the permittivity, and pydefect 0.10.1 for the correction", "known_error": "Twenty donors' levels were 0.15 eV from measured ones on average, but the seven deeper than 0.1 eV were 0.4 off and the worst 1.4; formation energies were 0.5 eV off for Schottky and Frenkel pairs, nearly all in halides, and a like calculation of neutral oxygen vacancies was 0.8 eV off."}, "notes": ["Charges from +1 to −1 were calculated, in a supercell of 50 atoms whose images lie 10.7 Å apart. There, at one mean-value k-point, away from Γ, VASP relaxed nine defect structures with PBEsol, and then, with r²SCAN+rVV10, the best at each charge that the defect held. A relaxation stops, often at its first step in the second functional, once it is predicted to gain under 4 meV more in the first or 8 meV in the second, and that gain is counted. One that runs out of steps may have up to 50 meV left. The size correction (after Kumagai and Oba) uses a static permittivity of 13 to 53 by axis.", "The remaining notes are on the crystal's structure and ground state.", "The ground state's two gaps alone don't show whether spin–orbit coupling has inverted the bands.", "Without spin–orbit coupling, the gap in r²SCAN+rVV10 of a compound of Pb, Bi or Po can be far wider than the real one, as it is in PbTe and Bi₂Te₃.", "With spin–orbit coupling a gap in r²SCAN+rVV10 is usually too narrow, unless the bands are inverted, so it needn't be nearer the real one than the gap without."], "caution": "Some of these results are doubtful; see the notes after them.", "values": {"host_band_gap_eV": 1.22, "stable_charges": [1, 0, -1], "transition_levels": [{"charges": "+1/0", "above_valence_band_eV": 0.77, "below_conduction_band_eV": 0.45}, {"charges": "0/-1", "above_valence_band_eV": 0.81, "below_conduction_band_eV": 0.41}], "formation_energy_with_fermi_level_at_valence_band_top_eV": {"+1": -0.41, "0": 0.36, "-1": 1.17}, "formation_energy_with_fermi_level_in_mid_gap_eV": 0.2, "growth_for_these_energies": {"favours_the_defect": "most", "chemical_potentials_from_elements_at_0_K_eV": {"Sn": -0.58, "In": -1.12}, "in_equilibrium_with": ["solid Bi₂Se₃ from the Materials Project", "solid SnSe₂ from the Materials Project", "solid SnSe from the Materials Project"]}, "unpaired_electrons": {"+1": 0, "0": 1, "-1": 0}, "capture_of_a_carrier": {"charge_before": 0, "captures": "hole", "zero_phonon_line_eV": 0.77, "relaxation_energy_eV": 0.29, "mean_phonon_energy_meV": 17, "huang_rhys_factor": 17.3, "classical_barrier_to_nonradiative_capture_eV": 0.19, "emission_peak_if_radiative_eV": 0.48, "emission_width_at_300_K_eV": 0.29}}, "structure": {"cell": {"a": 4.046, "c": 28.743}, "sites": [["Bi", "3a", 0, 0, 0], ["In", "3a", 0, 0, 0.2021], ["Se", "3a", 0, 0, 0.3886], ["Se", "3a", 0, 0, 0.5968], ["Se", "3a", 0, 0, 0.8232]], "relaxed_in": "r²SCAN+rVV10", "starting_structure": "a calculated one from the Materials Project"}, "ground_state": {"method": "r²SCAN+rVV10", "program": "our DFT code", "energy_above_hull_meV_per_atom": 4, "magnetic_order": "none"}, "notes_on_the_results": {"notes": ["Aligned by the mean electrostatic potential, HSE06's valence-band top lies 0.16 eV below r²SCAN+rVV10's, and its conduction-band bottom 0.03 eV above r²SCAN+rVV10's, whose gap is 1.03 eV with the supercell's settings. These values leave out spin–orbit coupling, which narrows the ground state's gap by 0.51 eV. Unless it is said below, a deep level stays put while those edges move, so its depth changes by that edge's shift.", "At a charge of +1, it has 6 Se at 2.65 to 2.89 Å, where In had 6 Se at 2.68 to 2.93 Å. At a charge of 0, with one unpaired electron, it has 6 Se at 2.71 to 3.00 Å, where In had 6 Se at 2.68 to 2.93 Å. At a charge of −1, it has 6 Se at 2.80 to 3.11 Å, where In had 6 Se at 2.68 to 2.93 Å.", "These energies put the crystal 4 meV per atom above its competing phases of other formulas, which is within the functional's error, so it is taken as level with them, which narrows the chemical potentials' range or fixes them.", "At a charge of 0 the defect can capture a hole from the valence-band top, which frees 0.77 eV. The atoms then move, by 2.9 amu^½ Å in mass-weighted distance, and give 0.29 eV to phonons, so the emission peaks at 0.48 eV. Of that relaxation, 0.10 eV is the correction for the cell's size, mostly for the ions' polarisation beyond it. The motion and its forces are only those within the cell. By the forces that set off that motion, the phonons' mean energy is 17 meV, and so the Huang–Rhys factor is 17. That makes the band 0.17 eV wide at half its height in the cold, and 0.29 eV at 300 K. The two states' parabolas cross 0.19 eV up, which is the classical barrier to capture without light. Any error in HSE06's gap passes into these energies. Stiff modes rule the phonons' mean energy, so the Huang–Rhys factor is a lower bound. In our tests in GaN, this method's emission peaks were 0.15 to 0.9 eV too low.", "Not every starting structure settled in the search for a distortion that traps an electron at a charge of +1, so a lower state at a charge of 0 may have been missed.", "With the Fermi level less than 0.41 eV above the valence-band top, or less than 0.05 eV below the conduction-band bottom, its energy is below zero, so it would form until it had pushed the Fermi level back.", "The charge 0 is stable by only 0.02 eV, which is within this method's error, so it may not be stable at all. Only the nearest neighbours are listed, so longer bonds may be left out."]}, "run_times": {"this_property": ["Our DFT code, r²SCAN single point, 2 runs (5 atoms): 8 s (100 k-points) and 16 s (392 k-points) on 4 vCPUs (AMD EPYC).", "Our DFT code, r²SCAN single point with band energies, 3 runs (5 atoms): from 7 s (144 k-points, bands at 4 k-points) to 13 s (100 k-points, bands at 33 k-points) on 4 vCPUs (AMD EPYC), summing to 32 s.", "Our DFT code, HSE06 single point with band energies (5 atoms, 121 k-points, bands at 7 k-points): 2.3 min on 16 vCPUs (AMD EPYC).", "Our DFT code, r²SCAN DFPT Γ-point phonons, permittivity and Born charges with their ground state (5 atoms, 200 k-points, further k-points of its own for the field's response): 36 s on 16 vCPUs (AMD EPYC).", "pydefect, finite-size charge corrections, 10 runs: 1 to 2 s each on 4 vCPUs (AMD EPYC), summing to 19 s.", "Its runs, timed or not, include those on the perfect crystal, and any on an element, but not those behind its hull of competing phases."]}}